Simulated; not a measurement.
{"formula": "YCuOSe", "space_group": "P4/nmm", "property": "point defect", "of": {"defect": "Zr on Y's site"}, "method": {"name": "HSE06 supercell at one k-point, with the atoms held where r²SCAN left them after a search in PBEsol, and corrected for its size", "program": "VASP 6.6.1, with our DFT code for the band gap and the permittivities, and pydefect 0.10.1 for the correction"}, "notes": ["Charges from +1 to −1 were calculated, in a supercell of 64 atoms whose images lie 11.0 Å apart. There, at one mean-value k-point, away from Γ, VASP relaxed eight defect structures with PBEsol, and then, with r²SCAN, the best at each charge that the defect held. A relaxation stops, often at its first step in the second functional, once it is predicted to gain under 4 meV more in the first or 8 meV in the second, and that gain is counted. One that runs out of steps may have up to 50 meV left. The size correction (after Kumagai and Oba) uses a static permittivity of 14 to 21 by axis.", "VASP then ran HSE06 on four of the defect's structures and on the perfect cell, with the atoms held. Those are the states that were stable in r²SCAN or might become so, with any other spin that lay lowest in PBEsol but that neither of the two could hold, and the hybrid hasn't tested any other charge. The valence-band top is the perfect cell's highest level, moved by r²SCAN's step from its k-point to the true top, and the gap of 2.4 eV is HSE06's by our DFT code.", "Only the nearest neighbours are listed, so longer bonds may be left out.", "The remaining notes are on the crystal's structure and ground state.", "r²SCAN puts Cu's and Ag's filled d levels too high, so such a compound's gap is typically 0.6 to 1.1 eV too narrow, and can close."], "caution": "Some of these results are doubtful; see the notes after them.", "values": {"host_band_gap_eV": 2.43, "stable_charges": [1, 0, -1], "transition_levels": [{"charges": "+1/0", "above_valence_band_eV": 1.99, "below_conduction_band_eV": 0.44}, {"charges": "0/-1", "above_valence_band_eV": 2.02, "below_conduction_band_eV": 0.41}]}, "structure": {"origin_choice": 2, "cell": {"a": 3.872, "c": 8.737}, "sites": [["Y", "2c", 0.25, 0.25, 0.3723], ["Cu", "2a", 0.75, 0.25, 0], ["O", "2b", 0.75, 0.25, 0.5], ["Se", "2c", 0.25, 0.25, 0.8185]], "relaxed_in": "r²SCAN", "starting_structure": "a calculated one from the Materials Cloud three-dimensional crystals database, as copied in the data set Massive Atomic Diversity"}, "ground_state": {"method": "r²SCAN", "program": "our DFT code", "energy_above_hull_meV_per_atom": 13, "magnetic_order": "none"}, "notes_on_the_results": {"notes": ["As the Fermi level rises through the gap, the defect's charge goes from +1 to 0, then −1. (+1/0) lies 1.99 eV above the valence-band top and 0.44 eV below the conduction-band bottom. (0/−1) lies 2.02 eV above the valence-band top and 0.41 eV below the conduction-band bottom.", "Counting from the valence-band top, the study from r²SCAN's energies, in the same gap, has (+1/0) at 1.79 eV; (0/−1) at 1.96 eV.", "At a charge of +1, it has 4 O at 2.07 Å and 4 Se at 3.23 Å, where Y had 4 O at 2.23 Å and 4 Se at 3.20 Å. At a charge of 0, with one unpaired electron and 82% of the atoms' spin on one Zr, it has 4 O at 2.12 Å and 4 Se at 3.30 Å, where Y had 4 O at 2.23 Å and 4 Se at 3.20 Å. At a charge of −1, it has 4 O at 2.08 Å, where Y had 4 O at 2.23 Å and 4 Se at 3.20 Å (of which 4 Se are now 3.57 Å away), and lies 0.3 Å off the site, and 2 Cu atoms have moved 1.3 Å towards the defect's site.", "Where Zr has a partly filled d or f shell, its levels are less sure, since its structures and spins come from semilocal functionals, and a hybrid too can misplace such a shell. At a charge of −1 the extra electrons spread widely from each of the search's usual starting structures that settled in PBEsol, whose conduction band lies too low. So two distorted starting structures were relaxed again at a k-point where that band lies 0.33 eV higher. The lowest structure that kept those electrons localised was relaxed in r²SCAN at the usual k-point, and kept them there too.", "The charge 0 is stable by only 0.02 eV, which is within this method's error, so it may not be stable at all. HSE06 often makes so wide a gap too narrow, by a few tenths of an eV or, in the widest, by over 2 eV, so levels may lie further from one edge or both than is given, and one just inside the true gap may be missed."], "on_the_method": {"known_error": "Twenty donors' levels were 0.13 eV from measured ones on average, but the eight deeper than 0.1 eV were 0.3 off and the worst 1.2."}}, "run_times": {"this_property": ["Our DFT code, r²SCAN single point (8 atoms, 72 k-points): 7 s on 4 vCPUs (AMD EPYC).", "Our DFT code, HSE06 single point with band energies (8 atoms, 72 k-points, bands at 1 k-point): 24 s on 16 vCPUs (AMD EPYC).", "Our DFT code, r²SCAN single point with band energies (8 atoms, 128 k-points, bands at 4 k-points): 8 s on 4 vCPUs (AMD EPYC).", "Our DFT code, r²SCAN DFPT Γ-point phonons, permittivity and Born charges with their ground state (8 atoms, 100 k-points, further k-points of its own for the field's response): 24 s on 16 vCPUs (AMD EPYC).", "pydefect, finite-size charge corrections, 16 runs: 2 to 3 s each on 4 vCPUs (AMD EPYC), summing to 37 s.", "Its runs, timed or not, include those on the perfect crystal, and the semilocal search for the defect's structures."]}}